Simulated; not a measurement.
{"formula": "Tl3BSe3", "space_group": "P2_1/m", "property": "point defect", "of": {"defect": "interstitial Tl"}, "method": {"name": "HSE06 supercell at one k-point, with the atoms held where r²SCAN+rVV10 left them after a search in PBEsol, and corrected for its size", "program": "VASP 6.6.1, with our DFT code for the band gap and the permittivities, our DFT code for the step to the valence-band top, and pydefect 0.10.1 for the correction", "known_error": "This sort of defect wasn't checked systematically, but donors' levels deeper than 0.1 eV were 0.3 eV from measured ones on average, and anion vacancies' 0.5 eV. Any check of this hybrid's levels against measurement, here or in the notes, used r²SCAN's step from the supercell's highest filled level to the valence-band top. None was repeated with the hybrid's own step, which is used here. That step is calculated in our DFT code, and is taken to be the same in VASP."}, "notes": ["Charges from +1 to −1 were calculated, in a supercell of 56 atoms whose images lie 12.2 Å apart. There, at one mean-value k-point, away from Γ, VASP relaxed seven defect structures with PBEsol, and then, with r²SCAN+rVV10, the best at each charge that the defect held. A relaxation stops, often at its first step in the second functional, once it is predicted to gain under 4 meV more in the first or 8 meV in the second, and that gain is counted. One that runs out of steps may have up to 50 meV left. The size correction (after Kumagai and Oba) uses a static permittivity of 22 to 32 by axis.", "Each charge's spin was chosen at a k-point that splits degenerate levels, and in PBEsol unless another came close there, so a higher one may be the true one. Only its likeliest places were calculated, so a lower one may have been missed. Only the nearest neighbours are listed, so longer bonds may be left out.", "The remaining notes are on the crystal's structure and ground state.", "Without spin–orbit coupling, a narrow gap in r²SCAN+rVV10 of a compound of Sb, Te, Hg or Tl can be too wide as well as too narrow.", "With spin–orbit coupling a gap in r²SCAN+rVV10 is usually too narrow, so it needn't be nearer the real one than the gap without."], "caution": "Some of these results are doubtful; see the notes after them.", "values": {"host_band_gap_eV": 1.23, "stable_charges": [1, 0], "transition_levels": [{"charges": "+1/0", "above_valence_band_eV": null, "below_conduction_band_eV": null}]}, "structure": {"cell": {"a": 5.546, "b": 10.098, "c": 6.832, "beta": 97.01}, "sites": [["Tl", "2e", 0.1921, 0.25, 0.0201], ["Tl", "4f", 0.2679, 0.5571, 0.6672], ["B", "2e", 0.6071, 0.25, 0.7389], ["Se", "2e", 0.3106, 0.25, 0.5519], ["Se", "4f", 0.2456, 0.5822, 0.1669]], "relaxed_in": "r²SCAN+rVV10", "starting_structure": "a measured one from the Crystallography Open Database"}, "ground_state": {"method": "r²SCAN+rVV10", "program": "our DFT code", "energy_above_hull_meV_per_atom": 0, "magnetic_order": "none"}, "notes_on_the_results": {"notes": ["VASP then ran HSE06 on two of the defect's structures and on the perfect cell, with the atoms held. Those are the states that were stable in r²SCAN or might become so, and the hybrid hasn't tested any other charge. The valence-band top is the perfect cell's highest level, moved by HSE06's own step from its k-point to the true top, and the gap of 1.2 eV is HSE06's by our DFT code. These values leave out spin–orbit coupling, which narrows the ground state's gap by 0.14 eV. The step from the perfect cell's highest filled level to the valence-band top is 0.36 eV, by two HSE06 runs in our DFT code on r²SCAN+rVV10's structures: the perfect supercell at its one k-point, and the crystal's own cell on a k-mesh. Having only one k-point shifts that level, usually downwards through the exact exchange, and counting the step from it cancels that error.", "A carrier is widely spread in the hybrid. In so small a cell its exchange with itself and the size correction then make its level too deep, so that isn't settled.", "As the Fermi level rises through the gap, the defect's charge goes from +1 to 0. (+1/0) isn't settled, and came out 0.94 eV above the valence-band top and 0.29 eV below the conduction-band bottom. No negative state was found to be stable in the gap.", "Counting from the valence-band top, the study from r²SCAN+rVV10's energies, in the same gap, has (+1/0) at 0.97 eV.", "At a charge of +1, it has 3 Tl at 2.98 Å, 3 Se at 3.15 to 3.19 Å and 1 B at 3.49 Å, and 3 Tl atoms have moved 0.7 Å away from it. At a charge of 0, with one unpaired electron and 50% of the atoms' spin on four Tl, it has 3 Tl at 2.99 to 3.35 Å, 3 Se at 3.01 to 3.45 Å and 1 B at 3.28 Å, and one Tl atom has moved 1.5 Å away from it.", "At a charge of 0 a carrier has a wide orbital, which in so small a cell gains up to 0.09 eV too much by exchange with itself, so it may be bound that much less."]}, "run_times": {"this_property": ["Our DFT code, r²SCAN single point (14 atoms, 24 k-points): 13 s on 4 vCPUs (AMD EPYC).", "Our DFT code, r²SCAN single point (14 atoms, 108 k-points): 11 s on 16 vCPUs (AMD EPYC).", "Our DFT code, r²SCAN single point with band energies, 3 runs (14 atoms, 24 k-points): from 10 s (bands at 57 k-points) to 13 s (bands at 78 k-points) on 16 vCPUs (AMD EPYC), summing to 33 s.", "Our DFT code, HSE06 single point with band energies (14 atoms, 40 k-points, bands at 5 k-points): 4.2 min on 16 vCPUs (AMD EPYC).", "Our DFT code, r²SCAN single point with band energies (14 atoms, 72 k-points, bands at 4 k-points): 17 s on 4 vCPUs (AMD EPYC).", "Our DFT code, r²SCAN DFPT Γ-point phonons, permittivity and Born charges with their ground state (14 atoms, 60 k-points, further k-points of its own for the field's response): 2.7 min on 16 vCPUs (AMD EPYC).", "pydefect, finite-size charge corrections, 8 runs: 1 to 3 s each on 4 vCPUs, summing to 16 s.", "Our DFT code, HSE06 single point of the perfect supercell for the step to the valence-band top (56 atoms, 1 k-point): 49 s on 16 vCPUs (Intel Xeon).", "Our DFT code, HSE06 single point with band edges for the step to the valence-band top (14 atoms, 60 k-points): 72 s on 16 vCPUs (Intel Xeon).", "Its runs, timed or not, include those on the perfect crystal, and the semilocal search for the defect's structures."]}}